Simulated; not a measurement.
{"property": "capture of carriers at a defect's level", "host": "wurtzite GaN", "formula": "GaN", "space_group": "P6_3mc", "defect": "As on a site of N next to Mn on a site of Ga", "symbol": "As_N–Mn_Ga", "level": "(+1/0)", "series": ["Capture at the levels of As_N–Mn_Ga in wurtzite GaN", "Capture at the (+1/0) level of As_N in wurtzite GaN, alone and with a neighbouring defect", "Capture at the (+1/0) level of Mn_Ga in wurtzite GaN, alone and with a neighbouring defect"], "method": "Every value is calculated by DFT, and not measured, in our plane-wave PAW DFT code. Each is under its method's name: the screened hybrid HSE06; DD-r²SCAN, which is r²SCAN with a share of 1/ε∞ = 0.184 of unscreened exact exchange; the middle-range hybrid HISS; or plain r²SCAN, whose gap is too narrow. The cell has 156 sites, on r²SCAN's lattice, with one mean-value k-point and smooth cutoffs centred on 480 eV (HSE06 and HISS) and 510 eV (DD-r²SCAN and r²SCAN). Each charge's start came from a search of many sites, shapes and spins in r²SCAN and HSE06, on an earlier build. HSE06 relaxed those starts. To find two states that a downhill path joins, one charge's structure is then given the other charge and relaxed. Each method relaxed both states at those spins, and followed each along the line through the minima, with closed shells kept unpolarised. Lower electronic states were searched for at both minima's structures, and not at the other points. The points take a looser SCF tolerance than the default, which moved a test's energy by under 0.2 meV. Where the carrier leaves its orbital on the defect, the difference of the two curves is extended as a straight line. Levels have Kumagai and Oba's correction (Phys. Rev. B 89, 195205), and count from that method's own band edges. The ions beyond the cell are added, as a second vibration that a point charge displaces, to the relaxation energies, Huang–Rhys factors, light, barriers and cross-sections. Cross-sections follow Alkauskas, Yan and Van de Walle (Phys. Rev. B 90, 075202), on each method's anharmonic curves. All take HSE06's electron–phonon coupling with the bands within 26 meV of the edge, uncorrected for the cell's charge, and a point charge's Sommerfeld factor at HSE06's harmonic mean mass. That analysis is by our own code. There is no spin–orbit coupling, dispersion term, vibrational entropy or narrowing of the gap by vibrations.", "lab_check": {"result": "This kind missed most of the marks that were set before it was compared with measurements. Only its levels passed. The figures are HSE06's, mostly for Si, Ge and GaN, and no gate oxide or silicon nitride was checked.", "levels": "Passed in HSE06 and DD-r²SCAN, and missed in the other two. 55 of 57 were found, and missed by 0.13 eV on average (10% of the gap), and by up to 0.67. DD-r²SCAN's missed by 0.13, HISS's by 0.18 and r²SCAN's by 0.28. Differences within a host missed by 0.14 eV, which is 90% of their mean size, though those over 0.2 eV had the right sign in 93% of pairs. The only three in oxides (Ga₂O₃ and ZnO) were all about 0.4 eV too shallow (34 to 71% of their depth). HSE06's gaps of GaN and AlN are 8% too narrow, and the other hybrids' 5 to 16% too wide. Oxides' gaps may be further off.", "relaxation_energies": "Missed. 20 were too large by 0.17 eV on average (53% of the measured mean), as an offset and not a factor, and the other hybrids' were larger still. In GaN about 0.07 eV of that comes from how the measured ones are defined. Changes within a host were good to 28%, and those over 0.1 eV had the right sign in 96% of pairs. Ten phonon energies were 37% too low, largely as they leave out the ions beyond the cell.", "light": "Missed. All 16 energies were too low, by 0.45 eV on average (17%; DD-r²SCAN's missed by 12% and HISS's by 11%) and by up to 1.3 in ZnO, though changes over 0.2 eV within a host all had the right sign. Ten widths in GaN were within 11% on average, but their order was unreliable.", "cross_sections": "Missed badly. 30 of 44 got a value. The 16 that release under three times their relaxation energy were off by a median factor of 10, and by up to 10⁵. The other 14 were off by a median factor of about 6,000, and by up to 10¹⁰ or more, nearly all too low, as were all 7 at attractive centres.", "barriers": "Missed. The cross-sections' own had a value for only 11, which missed by 0.02 eV on average, or as much as their size. Of the 16 classical barriers on the curves, 8 were under 0.1 eV, and the rest were 0.12 to 2.3 eV. So a high barrier or a small cross-section here doesn't show that the real capture is slow."}, "known_error": "A random sample, of 69 levels of 25 defects, was repeated in HSE06 in a cell about twice as large, at one k-point. In gaps over 2 eV the levels moved by 0.3% of the gap on average, the relaxation energies by 1.5% of their mean and the barriers by 5% of theirs. In narrower gaps those were 1.3%, 7% and 27%, the last mostly in a few cases. Cross-sections typically moved under twofold, but at worst by over 10⁵ (in Ge). By the later, fuller set of those repeats, about one in nine distances between the minima, and one in seven Huang–Rhys factors, moved by 10% or more. Searching 26 crossings in all coordinates changed their barriers by about 20% of their mean, and lowered 5 by over 0.1 eV. In a small cell, VASP's HSE06 repeated 172 sums of the two relaxation energies to 0.3% of their mean in the wider gaps, and to 0.5% in the narrower. In one more it ended in another electronic state, and was 55% higher. A barrier that rests on an extended curve is rough. Searching 61 defects again, with three times the random moves, found a lower state at 7 of their 183 stable charges (4%).", "definitions": "Q is the mass-weighted distance along the straight line from the higher charge's minimum (x = 0) to the lower's (x = 1). A charge's relaxation energy is its energy at the other's structure above its own minimum. Its phonon energy is from the cell's curvature along Q about that minimum, and its Huang–Rhys factor counts the phonons in its relaxation. A barrier on the curves is the least classical energy at which the two states meet, with the carrier at its band's edge. Tunnelling or a crossing off the line can make a real activation energy far lower, and a repulsive centre's field adds to it. Marcus's is (released − λ)²/4λ, for the mean relaxation energy λ, where the two are within twofold. A capture is inverted if it releases more than the final charge's relaxation energy. Light's energies are vertical ones, between the level and that band's edge. They're given where they lie in the gap and both charges keep the carrier on the defect, and don't show that it glows. A width is at half height, for a Gaussian. It takes one vibration along the line for all those in the cell, and so is narrower than they would give wherever soft and stiff ones both take part. A cross-section is for direct capture by many phonons alone, into one final structure, and is the coefficient over √(3kT/m), with the density-of-states mass. It leaves out capture through excited or hydrogen-like states, other vibrations, Auger capture and light, so a real one can be far larger. The carrier is taken to be in its band, though many oxides trap holes by themselves. A host's atom between the sites, with an empty site beside it, has sometimes just swung aside by about 1 Å, with its bonds whole. A small v is a vacancy.", "band_gap_eV": {"HSE06": 3.21, "DD-r²SCAN": 3.69, "HISS": 4.06, "r²SCAN": 2.36}, "level_above_valence_band_eV": {"HSE06": 1.11, "DD-r²SCAN": 1.26, "HISS": 1.15, "r²SCAN": 1.0}, "distance_between_the_minima_u½Å": {"HSE06": 1.71, "DD-r²SCAN": 1.64, "HISS": 1.65, "r²SCAN": 1.63}, "longest_move_of_an_atom_Å": {"HSE06": 0.17, "DD-r²SCAN": 0.17, "HISS": 0.17, "r²SCAN": 0.16}, "part_of_each_relaxation_energy_from_ions_beyond_the_cell_eV": 0.14, "states": [{"charge": 1, "net_spin_μB": 3, "structure_in_HSE06": "One As lies on a 4-fold site of N, with 1 Mn at 2.28 Å and 3 Ga at 2.30 to 2.31 Å. One Mn lies 0.55 Å from a 4-fold site of Ga, with 3 N at 1.89 to 1.90 Å and 1 As at 2.28 Å. Those two atoms are 2.28 Å apart.", "relaxation_energy_eV": {"HSE06": 0.56, "DD-r²SCAN": 0.55, "HISS": 0.59, "r²SCAN": 0.52}, "phonon_energy_meV": {"HSE06": 37, "DD-r²SCAN": 38, "HISS": 40, "r²SCAN": 37}, "Huang_Rhys_factor": {"HSE06": 13.0, "DD-r²SCAN": 12.0, "HISS": 13.0, "r²SCAN": 12.0}}, {"charge": 0, "net_spin_μB": 4, "structure_in_HSE06": "One As lies on a 4-fold site of N, with 3 Ga at 2.30 Å and 1 Mn at 2.31 Å. One Mn lies 0.60 Å from a 4-fold site of Ga, with 4 N at 1.99 to 2.53 Å and 1 As at 2.31 Å. Those two atoms are 2.31 Å apart.", "relaxation_energy_eV": {"HSE06": 0.67, "DD-r²SCAN": 0.67, "HISS": 0.72, "r²SCAN": 0.59}, "phonon_energy_meV": {"HSE06": 38, "DD-r²SCAN": 40, "HISS": 41, "r²SCAN": 37}, "Huang_Rhys_factor": {"HSE06": 15.0, "DD-r²SCAN": 15.0, "HISS": 15.0, "r²SCAN": 14.0}}], "electron_capture": {"reaction": "As_N–Mn_Ga(+1) + e⁻ → As_N–Mn_Ga(0)", "centre": "attractive", "energy_released_eV": {"HSE06": 2.11, "DD-r²SCAN": 2.43, "HISS": 2.91, "r²SCAN": 1.36}, "barrier_rests_on_an_extended_curve_in": "HSE06, DD-r²SCAN, HISS and r²SCAN", "Marcus's_barrier_eV": {"HSE06": 0.91, "DD-r²SCAN": 1.37, "HISS": 1.95, "r²SCAN": 0.29}, "emitted_light_eV": {"HSE06": 1.44, "DD-r²SCAN": 1.76, "HISS": 2.19, "r²SCAN": 0.77}, "its_width_at_0_K_eV": {"HSE06": 0.44, "DD-r²SCAN": 0.44, "HISS": 0.46, "r²SCAN": 0.41}, "absorbed_light_that_frees_the_carrier_eV": {"HSE06": 2.67, "DD-r²SCAN": 2.97, "HISS": 3.49, "r²SCAN": 1.88}, "doubts_on_the_cross_section": "In HSE06 the capture releases over three times its relaxation energy, where one vibration gives far too little, and other routes usually take over. An attractive centre often captures much faster through its hydrogen-like states.", "direct_multiphonon_cross_section_at_300_K_cm²": {"HSE06": 2.4e-21, "DD-r²SCAN": 7.9e-24, "HISS": "under 1e-24", "r²SCAN": 4.5e-17}, "in_HSE06": {"coupling_eV_per_u½Å": 0.018, "coupling_taken_at": "As_N–Mn_Ga(0)", "Sommerfeld_factor_at_300_K": 7.4, "coefficient_at_300_K_cm³_per_s": 6.1e-14, "cross_section_cm²": {"150 K": 5.7e-22, "450 K": 1.5e-20}, "its_activation_energy_near_300_K_eV": 0.1}}, "hole_capture": {"reaction": "As_N–Mn_Ga(0) + h⁺ → As_N–Mn_Ga(+1)", "centre": "neutral", "energy_released_eV": {"HSE06": 1.11, "DD-r²SCAN": 1.26, "HISS": 1.15, "r²SCAN": 1.0}, "barrier_rests_on_an_extended_curve_in": "HSE06, DD-r²SCAN, HISS and r²SCAN", "Marcus's_barrier_eV": {"HSE06": 0.1, "DD-r²SCAN": 0.18, "HISS": 0.1, "r²SCAN": 0.09}, "emitted_light_eV": {"HSE06": 0.55, "DD-r²SCAN": 0.72, "HISS": 0.56, "r²SCAN": 0.48}, "its_width_at_0_K_eV": {"HSE06": 0.36, "DD-r²SCAN": 0.36, "HISS": 0.37, "r²SCAN": 0.36}, "absorbed_light_that_frees_the_carrier_eV": {"HSE06": 1.77, "DD-r²SCAN": 1.93, "HISS": 1.87, "r²SCAN": 1.6}, "doubts_on_the_cross_section": "With the coupling at As_N–Mn_Ga(0) instead, HSE06 gives 5.5e-17 cm².", "direct_multiphonon_cross_section_at_300_K_cm²": {"HSE06": 8.8e-16, "DD-r²SCAN": 8.2e-17, "HISS": 7.4e-16, "r²SCAN": 1.7e-15}, "its_range_among_the_hybrids_in_decades": 1.0, "in_HSE06": {"coupling_eV_per_u½Å": 0.051, "coupling_taken_at": "As_N–Mn_Ga(+1)", "Sommerfeld_factor_at_300_K": 1.0, "coefficient_at_300_K_cm³_per_s": 8.9e-09, "cross_section_cm²": {"150 K": 7.1e-16, "450 K": 1.3e-15}, "its_activation_energy_near_300_K_eV": 0.02}}, "agreement_between_methods": {"the_level_lies": {"in the gap's lower half": "HSE06, DD-r²SCAN, HISS and r²SCAN"}, "the_lower_barrier_on_the_curves_is": {"the hole's": "HSE06, DD-r²SCAN, HISS and r²SCAN"}, "the_electron's_capture_is": {"inverted": "HSE06, DD-r²SCAN, HISS and r²SCAN"}, "the_hole's_capture_is": {"inverted": "HSE06, DD-r²SCAN, HISS and r²SCAN"}, "range_of_λ_among_the_hybrids_as_percent_of_its_mean": 7}, "atoms_in_HSE06": {"orbital_that_takes_the_carrier": "By Löwdin's projections at x = 0.5 and one k-point, which can make like atoms differ, it has 38% on Mn1 (mostly d), 23% on N3 (mostly p), 9% on N2 (mostly p) and 8% on N1 (mostly p), and 3% on the half of the atoms that is furthest from the defect.", "bonds_and_near_distances_that_change_most_Å_from_+1_to_0": ["N4–Mn1 2.645 → 2.533", "N1–Mn1 1.888 → 1.996", "N2–Mn1 1.889 → 1.995", "N3–Mn1 1.896 → 1.994", "N2–Ga5 1.988 → 1.916", "Ga4–N1 1.987 → 1.916"], "columns": "atom | place at x = 0, in Å from the defect's middle | move to x = 1, in Å | moments at x = 0 and 1, in μB | Bader charges likewise", "nearest_atoms": ["As1 | 0.02 0.01 1.14 | 0.01 0.01 -0.03 | -0.13 -0.12 | -0.78 -0.86", "Mn1 | -0.02 -0.01 -1.14 | 0.06 0.04 -0.06 | 3.06 3.78 | 1.42 1.34", "N1 | 0.09 -1.89 -1.30 | -0.06 -0.08 -0.01 | 0.03 0.05 | -1.62 -1.68", "N2 | -1.59 1.02 -1.30 | -0.10 -0.01 -0.01 | 0.02 0.05 | -1.62 -1.68", "N3 | 1.61 0.93 -1.28 | 0.15 0.08 -0.02 | -0.06 0.05 | -1.54 -1.68", "Ga1 | 0.04 -2.10 2.06 | -0.01 0.02 -0.01 | 0.00 0.00 | 1.51 1.49", "Ga2 | -1.80 1.09 2.06 | 0.01 -0.02 -0.01 | 0.00 0.00 | 1.51 1.49", "Ga3 | 1.86 1.07 2.06 | -0.01 -0.01 -0.01 | 0.00 0.00 | 1.51 1.49", "N4 | 0.02 0.02 -3.78 | 0.01 0.01 0.05 | 0.01 0.02 | -1.70 -1.71", "Ga4 | -1.56 -2.75 -0.59 | -0.01 -0.01 -0.01 | 0.01 0.02 | 1.69 1.70", "Ga5 | -3.17 0.03 -0.59 | -0.01 0.00 -0.01 | 0.01 0.01 | 1.69 1.70"]}, "curves_in_HSE06": {"columns": "x | Q in u½Å | the cell's energy in eV above its own minimum, of As_N–Mn_Ga(+1) | of As_N–Mn_Ga(0). Brackets mark a point that the curve leaves out, as one charge's electrons are changing their state there or before it, and a dash one that wasn't obtained.", "points": ["-2.14 | -3.66 | 2.609 | –", "-1.60 | -2.73 | 1.411 | –", "-1.07 | -1.83 | 0.614 | (2.184)", "-0.55 | -0.94 | 0.154 | 1.249", "0.00 | 0.00 | 0.000 | 0.522", "0.25 | 0.43 | 0.029 | 0.292", "0.50 | 0.85 | 0.113 | 0.129", "0.75 | 1.28 | 0.245 | 0.032", "1.00 | 1.71 | 0.417 | 0.000", "1.52 | 2.59 | (0.832) | 0.136", "2.10 | 3.58 | – | 0.592", "2.70 | 4.60 | – | 1.391", "3.34 | 5.70 | – | 2.590"]}, "host_crystal": {"primitive_cell_Å": ["3.1839 0.0000 0.0000", "-1.5920 2.7574 0.0000", "0.0000 0.0000 5.1846"], "supercell_matrix": [[3, -1, 1], [-2, -3, 2], [1, -2, -2]], "nearest_image_Å": 12.6, "means_over_directions_in_r²SCAN": {"optical_permittivity": 5.43, "static_permittivity": 9.95, "mean_longitudinal_optical_phonon_meV": 91}, "masses_of_one_band_and_valley_in_HSE06": {"electron": {"density_of_states": 0.2, "harmonic_mean": 0.2}, "hole": {"density_of_states": 1.4, "harmonic_mean": 0.51}}}, "run_times": ["HSE06 relaxation and search for lower electronic states in our DFT code, 3 runs (156 atoms): 28 to 44 s each on one H100.", "HSE06 in our DFT code: both charges' relaxations, the points of both curves, and the searches for lower electronic states (156 atoms): 257 s on one H100.", "HSE06 relaxation of the perfect supercell, and band edges in the primitive cell, in our DFT code (156 atoms): 19 s on one H200.", "HSE06 electron–phonon couplings with the band edges in our DFT code (156 atoms): 166 s on one H100.", "DD-r²SCAN in our DFT code: both charges' relaxations, the points of both curves, and the searches for lower electronic states (156 atoms): 292 s on one H100.", "DD-r²SCAN relaxation of the perfect supercell, and band edges in the primitive cell, in our DFT code (156 atoms): 17 s on one H200.", "HISS in our DFT code: both charges' relaxations, the points of both curves, and the searches for lower electronic states (156 atoms): 291 s on one H100.", "HISS relaxation of the perfect supercell, and band edges in the primitive cell, in our DFT code (156 atoms): 28 s on one H200.", "r²SCAN in our DFT code: both charges' relaxations, the points of both curves, and the searches for lower electronic states (156 atoms): 1,263 s on 32 vCPUs (AMD EPYC 9755).", "r²SCAN relaxation of the perfect supercell, and band edges in the primitive cell, in our DFT code (156 atoms): 12 s on one H200."]}